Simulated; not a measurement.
{"formula": "Ca4ZrTi3Si4O20", "space_group": "P-1", "property": "Bader charges", "method": {"name": "r²SCAN, with Bader's analysis of the density", "program": "our DFT code", "known_error": "In our tests on over 100 crystals, our DFT code's and VASP's mean charges of an element differed by 0.01 e in the median, and by about 0.3 e at most, in perchlorates, where our DFT code's match a calculation with all the electrons."}, "notes": ["Sites are numbered by element in the order of the structure's list, and are given only where an element's atoms differ by 0.05 e or more.", "A Bader charge is not an oxidation state: in a salt it's usually smaller, and in an alloy it also counts how the atoms share the space.", "Our own script averages the atoms' charges, and gives any maximum of the density on a bond between two like atoms of a non-metal or metalloid to those atoms.", "The remaining notes are on the crystal's structure and ground state.", "In a wide-gap oxide of Ti, V, Nb, Ta, Mo or W, the gap in r²SCAN is typically 0 to 15% below the measured edge of absorption, by our tests."], "structure": {"cell": {"a": 6.609, "b": 7.12, "c": 8.766, "alpha": 89.46, "beta": 89.23, "gamma": 66.4}, "sites": [["Ca", "2i", 0.0056, 0.2735, 0.6652], ["Ca", "2i", 0.495, 0.2607, 0.1722], ["Zr", "1a", 0, 0, 0], ["Ti", "1c", 0, 0.5, 0], ["Ti", "1f", 0.5, 0, 0.5], ["Ti", "1h", 0.5, 0.5, 0.5], ["Si", "2i", 0, 0.7507, 0.6779], ["Si", "2i", 0.4946, 0.2544, 0.8166], ["O", "2i", -0.0014, 0.7376, 0.0817], ["O", "2i", 0.1067, 0.372, 0.2097], ["O", "2i", 0.1057, 0.8802, 0.7779], ["O", "2i", 0.1839, 0.5814, 0.5669], ["O", "2i", 0.1852, 0.0987, 0.4392], ["O", "2i", 0.311, 0.4192, 0.9297], ["O", "2i", 0.3302, 0.901, 0.0636], ["O", "2i", 0.4007, 0.1194, 0.7102], ["O", "2i", 0.3978, 0.6167, 0.29], ["O", "2i", 0.4947, 0.7504, 0.5685]], "relaxed_in": "r²SCAN", "starting_structure": "a calculated one from the Materials Project"}, "values": {"mean_charges_e": {"Ca": 1.64, "Zr": 2.72, "Ti": 2.4, "Si": 3.31, "O": -1.49}, "charges_of_unlike_sites_e": {"O1": -1.27, "O2": -1.56, "O3": -1.58, "O4": -1.54, "O5": -1.53, "O6": -1.54, "O7": -1.57, "O8": -1.54, "O9": -1.54, "O10": -1.2}, "mean_basin_volumes_Å3": {"Ca": 12.0, "Zr": 9.7, "Ti": 6.8, "Si": 2.8, "O": 14.4}}, "ground_state": {"method": "r²SCAN", "program": "our DFT code", "energy_above_hull_meV_per_atom": 10, "magnetic_order": "none"}, "run_times": {"this_property": ["Our DFT code, r²SCAN single point with Bader charges (32 atoms, 120 k-points): 33 s on 16 vCPUs (AMD EPYC)."]}}